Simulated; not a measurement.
{"material": "Ag(001) on Ta-ended TaB₂(0001) (aluminium diboride structure)", "family": "metal films on borides", "design": {"metal": "Ag(001)", "substrate": "TaB2(0001):Ta"}, "interface": "Ag(001) on Ta-ended TaB₂(0001) (aluminium diboride structure)", "metal_structure": "fcc", "model": "A clean film on a clean face, at 0 K. It is strained to a common cell with at least six of its atoms to a layer, and never to a smaller one or a multiple of that, even where the two lattices match, so it usually meets the face at many different sites. The work of adhesion is the work to part them, or twice the metal's surface energy if that is less. The contact angle follows from it by the Young–Dupré equation.", "method": "r²SCAN+rVV10 with PAW at 450 eV, in the DFT code. The learned potential PET-MAD searched for the face's reconstruction and the film's placing, and DFT relaxed the lowest that it found, with the ceramic's lower half held and the film's outer layers rigid. There is no dipole correction. Each material's crystal and surface energy, and an insulator's band edges, were calculated once beforehand, and aren't among this design's timed runs.", "check_against_measurements": {"summary": "The work of adhesion was compared with published wetting, mostly read at second hand (Samsonov 1973, Passerone 2006 and 2007, and others). Nearly all is of liquid drops, whose works were divided by 0.78, the median ratio of the liquids' measured tensions to the calculated surface energies. On 18 pairs, changes were 1.21 J/m² off, against 1.36 for predicting none. All 18 were calculated to wet fully, though 13 were measured at over 90°, perhaps on oxidised faces. Each value is then twice the metal's surface energy, whatever the substrate. With one disputed pair, Cu on TiB₂, the method is no better than predicting no change. The height is unchecked. Those pairs are all on TiB₂, ZrB₂ and HfB₂, so the other borides are unchecked, as are films of Sb, Bi and compounds.", "properties": {"work of adhesion": {"bar": "missed, with an error in a change of 1.21 J/m² where at most 0.45 was allowed, and 55% of signs right where 80% were needed", "least_change_taken_as_resolved": "1.3 J/m²"}}}, "work_of_adhesion_J_per_m2": 2.59, "work_to_part_J_per_m2": 3.21, "work_to_part_before_sides_relax_J_per_m2": 3.39, "work_to_part_by_PET_MAD_J_per_m2": 2.5, "given_back_as_sides_relax_J_per_m2": {"film": 0.15, "ceramic": 0.03}, "contact_angle_degrees": 0, "metal_surface_energy_J_per_m2": 1.29, "ceramic_surface_energy_mean_of_both_faces_J_per_m2": 2.98, "first_layer_above_highest_ceramic_atom_angstrom": 2.32, "first_layer_to_nearest_ceramic_atom": {"Ag–B": {"least_angstrom": 3.83, "mean_angstrom": 3.94, "film_atoms": 12, "film_atoms_near_the_least": 12, "near_means_within_angstrom": 0.35}, "Ag–Ta": {"least_angstrom": 2.69, "mean_angstrom": 2.79, "film_atoms": 12, "film_atoms_near_the_least": 12, "near_means_within_angstrom": 0.35}}, "in_the_top_angstrom_of_a_cell_of_the_bare_face": "1 Ta", "area_angstrom2": 99.0, "film_principal_strains": [0.0314, -0.0369], "angle_as_laid_between_film_shortest_in_plane_bond_and_face_shortest_repeat_degrees": 13.9, "k_mesh": [3, 3, 1], "structure_relaxed_by_PET_MAD": {"cell_angstrom": [[-9.259, 0.0, 0.0], [3.086, -10.691, 0.0], [0.0, 0.0, 27.846]], "elements": ["B", "B", "B", "B", "B", "B", "B", "B", "B", "B", "B", "B", "B", "B", "B", "B", "B", "B", "B", "B", "B", "B", "B", "B", "Ta", "Ta", "Ta", "Ta", "Ta", "Ta", "Ta", "Ta", "Ta", "Ta", "Ta", "Ta", "B", "B", "B", "B", "B", "B", "B", "B", "B", "B", "B", "B", "B", "B", "B", "B", "B", "B", "B", "B", "B", "B", "B", "B", "Ta", "Ta", "Ta", "Ta", "Ta", "Ta", "Ta", "Ta", "Ta", "Ta", "Ta", "Ta", "B", "B", "B", "B", "B", "B", "B", "B", "B", "B", "B", "B", "B", "B", "B", "B", "B", "B", "B", "B", "B", "B", "B", "B", "Ta", "Ta", "Ta", "Ta", "Ta", "Ta", "Ta", "Ta", "Ta", "Ta", "Ta", "Ta", "Ag", "Ag", "Ag", "Ag", "Ag", "Ag", "Ag", "Ag", "Ag", "Ag", "Ag", "Ag", "Ag", "Ag", "Ag", "Ag", "Ag", "Ag", "Ag", "Ag", "Ag", "Ag", "Ag", "Ag", "Ag", "Ag", "Ag", "Ag", "Ag", "Ag", "Ag", "Ag", "Ag", "Ag", "Ag", "Ag", "Ag", "Ag", "Ag", "Ag", "Ag", "Ag", "Ag", "Ag", "Ag", "Ag", "Ag", "Ag"], "positions_angstrom": [[-4.63, -6.236, 5.5], [-6.173, -3.564, 5.5], [-7.716, -0.891, 5.5], [-1.544, -6.236, 5.5], [-3.087, -3.564, 5.5], [-4.63, -0.891, 5.5], [-3.087, -8.909, 5.5], [1.543, -6.236, 5.5], [-0.0, -3.564, 5.5], [-1.544, -0.891, 5.5], [-0.0, -8.909, 5.5], [-6.173, -8.909, 5.5], [-3.086, -7.128, 5.5], [-4.629, -4.455, 5.5], [-6.172, -1.782, 5.5], [0.0, -7.128, 5.5], [-1.543, -4.455, 5.5], [-3.086, -1.782, 5.5], [-1.543, -9.8, 5.5], [-6.172, -7.128, 5.5], [-7.715, -4.455, 5.5], [0.0, -1.782, 5.5], [1.544, -9.8, 5.5], [-4.629, -9.8, 5.5], [-4.629, -8.018, 7.149], [-6.172, -5.346, 7.149], [-7.716, -2.673, 7.149], [-1.543, -8.018, 7.149], [-3.086, -5.346, 7.149], [-4.629, -2.673, 7.149], [-6.172, -0.0, 7.149], [1.543, -8.018, 7.149], [0.0, -5.346, 7.149], [-1.543, -2.673, 7.149], [-3.086, -0.0, 7.149], [-0.0, -0.0, 7.149], [-4.629, -6.236, 8.772], [-6.172, -3.564, 8.772], [-7.716, -0.891, 8.772], [-1.543, -6.236, 8.772], [-3.086, -3.564, 8.772], [-4.629, -0.891, 8.772], [-3.086, -8.909, 8.772], [1.543, -6.236, 8.772], [0.0, -3.564, 8.772], [-1.543, -0.891, 8.772], [0.0, -8.909, 8.772], [-6.172, -8.909, 8.772], [-3.086, -7.127, 8.772], [-4.629, -4.455, 8.772], [-6.172, -1.782, 8.772], [-0.0, -7.127, 8.772], [-1.543, -4.455, 8.772], [-3.086, -1.782, 8.772], [-1.543, -9.8, 8.772], [-6.172, -7.127, 8.772], [-7.716, -4.455, 8.772], [-0.0, -1.782, 8.772], [1.543, -9.8, 8.772], [-4.629, -9.8, 8.772], [-4.634, -8.012, 10.426], [-6.172, -5.342, 10.438], [-7.706, -2.68, 10.435], [-1.554, -8.009, 10.423], [-3.094, -5.339, 10.437], [-4.627, -2.677, 10.436], [-6.166, -0.004, 10.425], [1.541, -8.014, 10.422], [-0.002, -5.343, 10.436], [-1.539, -2.677, 10.433], [-3.083, -0.002, 10.42], [0.012, -0.007, 10.421], [-4.643, -6.233, 12.09], [-6.163, -3.567, 12.106], [-7.692, -0.899, 12.071], [-1.561, -6.229, 12.072], [-3.087, -3.558, 12.09], [-4.615, -0.887, 12.07], [-3.097, -8.902, 12.056], [1.536, -6.242, 12.079], [0.008, -3.57, 12.093], [-1.527, -0.891, 12.058], [-0.014, -8.899, 12.038], [-6.174, -8.914, 12.051], [-3.111, -7.116, 12.08], [-4.636, -4.448, 12.108], [-6.157, -1.784, 12.083], [-0.017, -7.125, 12.069], [-1.549, -4.448, 12.095], [-3.077, -1.774, 12.074], [-1.542, -9.79, 12.053], [-6.186, -7.128, 12.074], [-7.713, -4.458, 12.092], [0.019, -1.789, 12.064], [1.558, -9.805, 12.034], [-4.621, -9.802, 12.056], [-4.67, -8.042, 13.618], [-6.194, -5.374, 13.668], [-7.697, -2.673, 13.651], [-1.592, -8.01, 13.608], [-3.099, -5.338, 13.657], [-4.601, -2.636, 13.667], [-3.051, -10.672, 13.604], [1.514, -8.072, 13.587], [-0.01, -5.374, 13.622], [-1.528, -2.643, 13.617], [0.036, -10.642, 13.577], [3.128, -10.706, 13.591], [-11.813, -3.601, 16.033], [-9.301, -1.795, 15.978], [-15.649, -1.417, 16.036], [-10.726, -6.162, 15.998], [-8.234, -4.361, 16.029], [-14.65, -3.997, 16.085], [-9.737, -8.861, 15.993], [-7.233, -6.926, 16.027], [-13.62, -6.56, 16.046], [-12.778, -1.015, 16.032], [-6.935, -9.718, 16.034], [-12.961, -9.301, 16.026], [-13.641, -2.351, 18.256], [-10.864, -1.323, 18.188], [-8.031, -0.305, 18.127], [-12.766, -4.99, 18.249], [-10.002, -3.989, 18.191], [-7.229, -2.982, 18.242], [-11.929, -7.645, 18.158], [-9.117, -6.652, 18.189], [-6.349, -5.621, 18.262], [-11.244, -10.334, 18.111], [-8.416, -9.332, 18.333], [-5.579, -8.298, 18.132], [-11.784, -3.097, 20.308], [-8.955, -2.206, 20.308], [-15.384, -1.315, 20.308], [-11.012, -5.77, 20.308], [-8.183, -4.879, 20.308], [-14.613, -3.988, 20.308], [-10.24, -8.442, 20.308], [-7.411, -7.552, 20.308], [-13.841, -6.661, 20.308], [-12.555, -0.424, 20.308], [-6.64, -10.224, 20.308], [-13.07, -9.334, 20.308], [-13.584, -2.206, 22.346], [-10.755, -1.315, 22.346], [-7.926, -0.424, 22.346], [-12.812, -4.879, 22.346], [-9.983, -3.988, 22.346], [-7.154, -3.097, 22.346], [-12.041, -7.552, 22.346], [-9.212, -6.661, 22.346], [-6.383, -5.77, 22.346], [-11.269, -10.224, 22.346], [-8.44, -9.333, 22.346], [-5.611, -8.442, 22.346]]}, "structure_relaxed_by_DFT": {"cell_angstrom": [[-9.259, 0.0, 0.0], [3.086, -10.691, 0.0], [0.0, 0.0, 27.846]], "elements": ["B", "B", "B", "B", "B", "B", "B", "B", "B", "B", "B", "B", "B", "B", "B", "B", "B", "B", "B", "B", "B", "B", "B", "B", "Ta", "Ta", "Ta", "Ta", "Ta", "Ta", "Ta", "Ta", "Ta", "Ta", "Ta", "Ta", "B", "B", "B", "B", "B", "B", "B", "B", "B", "B", "B", "B", "B", "B", "B", "B", "B", "B", "B", "B", "B", "B", "B", "B", "Ta", "Ta", "Ta", "Ta", "Ta", "Ta", "Ta", "Ta", "Ta", "Ta", "Ta", "Ta", "B", "B", "B", "B", "B", "B", "B", "B", "B", "B", "B", "B", "B", "B", "B", "B", "B", "B", "B", "B", "B", "B", "B", "B", "Ta", "Ta", "Ta", "Ta", "Ta", "Ta", "Ta", "Ta", "Ta", "Ta", "Ta", "Ta", "Ag", "Ag", "Ag", "Ag", "Ag", "Ag", "Ag", "Ag", "Ag", "Ag", "Ag", "Ag", "Ag", "Ag", "Ag", "Ag", "Ag", "Ag", "Ag", "Ag", "Ag", "Ag", "Ag", "Ag", "Ag", "Ag", "Ag", "Ag", "Ag", "Ag", "Ag", "Ag", "Ag", "Ag", "Ag", "Ag", "Ag", "Ag", "Ag", "Ag", "Ag", "Ag", "Ag", "Ag", "Ag", "Ag", "Ag", "Ag"], "positions_angstrom": [[-4.63, -6.236, 5.5], [-6.173, -3.564, 5.5], [-7.716, -0.891, 5.5], [-1.544, -6.236, 5.5], [-3.087, -3.564, 5.5], [-4.63, -0.891, 5.5], [-3.087, -8.909, 5.5], [1.543, -6.236, 5.5], [-0.0, -3.564, 5.5], [-1.544, -0.891, 5.5], [-0.0, -8.909, 5.5], [-6.173, -8.909, 5.5], [-3.086, -7.128, 5.5], [-4.629, -4.455, 5.5], [-6.172, -1.782, 5.5], [0.0, -7.128, 5.5], [-1.543, -4.455, 5.5], [-3.086, -1.782, 5.5], [-1.543, -9.8, 5.5], [-6.172, -7.128, 5.5], [-7.715, -4.455, 5.5], [0.0, -1.782, 5.5], [1.544, -9.8, 5.5], [-4.629, -9.8, 5.5], [-4.629, -8.018, 7.149], [-6.172, -5.346, 7.149], [-7.716, -2.673, 7.149], [-1.543, -8.018, 7.149], [-3.086, -5.346, 7.149], [-4.629, -2.673, 7.149], [-6.172, -0.0, 7.149], [1.543, -8.018, 7.149], [0.0, -5.346, 7.149], [-1.543, -2.673, 7.149], [-3.086, -0.0, 7.149], [0.0, -0.0, 7.149], [-4.629, -6.236, 8.772], [-6.172, -3.564, 8.772], [-7.716, -0.891, 8.772], [-1.543, -6.236, 8.772], [-3.086, -3.564, 8.772], [-4.629, -0.891, 8.772], [-3.086, -8.909, 8.772], [1.543, -6.236, 8.772], [0.0, -3.564, 8.772], [-1.543, -0.891, 8.772], [0.0, -8.909, 8.772], [-6.172, -8.909, 8.772], [-3.086, -7.127, 8.772], [-4.629, -4.455, 8.772], [-6.172, -1.782, 8.772], [0.0, -7.127, 8.772], [-1.543, -4.455, 8.772], [-3.086, -1.782, 8.772], [-1.543, -9.8, 8.772], [-6.172, -7.127, 8.772], [-7.716, -4.455, 8.772], [0.0, -1.782, 8.772], [1.543, -9.8, 8.772], [-4.629, -9.8, 8.772], [-4.638, -8.015, 10.42], [-6.175, -5.344, 10.43], [-7.708, -2.679, 10.428], [-1.553, -8.014, 10.419], [-3.094, -5.341, 10.43], [-4.626, -2.676, 10.429], [-6.166, -0.003, 10.419], [1.536, -8.016, 10.42], [-0.004, -5.345, 10.429], [-1.54, -2.676, 10.427], [-3.081, -0.001, 10.418], [0.008, -0.004, 10.417], [-4.645, -6.233, 12.094], [-6.162, -3.571, 12.108], [-7.691, -0.901, 12.073], [-1.564, -6.232, 12.079], [-3.087, -3.564, 12.096], [-4.615, -0.892, 12.078], [-3.1, -8.904, 12.064], [1.533, -6.24, 12.087], [0.008, -3.572, 12.099], [-1.528, -0.893, 12.07], [-0.019, -8.899, 12.053], [-6.177, -8.912, 12.062], [-3.114, -7.118, 12.081], [-4.639, -4.448, 12.11], [-6.157, -1.788, 12.087], [-0.019, -7.126, 12.08], [-1.551, -4.449, 12.1], [-3.077, -1.78, 12.082], [-1.541, -9.796, 12.063], [-6.188, -7.125, 12.082], [-7.715, -4.456, 12.097], [0.02, -1.791, 12.07], [1.559, -9.808, 12.049], [-4.62, -9.805, 12.063], [-4.667, -8.037, 13.603], [-6.194, -5.369, 13.651], [-7.696, -2.672, 13.63], [-1.595, -8.011, 13.592], [-3.105, -5.342, 13.634], [-4.605, -2.644, 13.65], [-3.056, -10.678, 13.59], [1.514, -8.066, 13.58], [-0.012, -5.372, 13.609], [-1.529, -2.642, 13.604], [0.03, -10.647, 13.57], [3.127, -10.708, 13.578], [-11.821, -3.642, 15.962], [-9.282, -1.777, 15.902], [-15.608, -1.424, 15.981], [-10.752, -6.215, 15.908], [-8.219, -4.351, 15.963], [-14.65, -4.001, 16.055], [-9.75, -8.885, 15.94], [-7.276, -6.924, 15.986], [-13.663, -6.562, 15.987], [-12.724, -1.046, 15.991], [-6.968, -9.726, 15.983], [-12.989, -9.306, 15.979], [-13.639, -2.328, 18.188], [-10.838, -1.312, 18.108], [-8.01, -0.324, 18.041], [-12.78, -4.974, 18.165], [-10.004, -3.985, 18.087], [-7.218, -3.002, 18.16], [-11.956, -7.63, 18.076], [-9.147, -6.655, 18.104], [-6.354, -5.649, 18.191], [-11.235, -10.314, 18.025], [-8.427, -9.328, 18.26], [-5.597, -8.328, 18.054], [-11.785, -3.092, 20.192], [-8.956, -2.202, 20.192], [-15.386, -1.311, 20.192], [-11.014, -5.765, 20.192], [-8.185, -4.874, 20.192], [-14.614, -3.983, 20.192], [-10.242, -8.438, 20.192], [-7.413, -7.547, 20.192], [-13.843, -6.656, 20.192], [-12.557, -0.42, 20.192], [-6.642, -10.22, 20.192], [-13.071, -9.329, 20.192], [-13.586, -2.202, 22.23], [-10.757, -1.311, 22.23], [-7.928, -0.42, 22.23], [-12.814, -4.874, 22.23], [-9.985, -3.983, 22.23], [-7.156, -3.092, 22.23], [-12.043, -7.547, 22.23], [-9.214, -6.656, 22.23], [-6.384, -5.765, 22.23], [-11.271, -10.22, 22.23], [-8.442, -9.329, 22.23], [-5.613, -8.438, 22.23]]}, "work_of_adhesion_is_capped": "The calculated work to part is larger than the metal's own work of cohesion, so the work of adhesion is the latter. The work to part is the interface's, and a margin of under about 0.1 J/m² doesn't settle which would break first.", "run_times": ["search of a film's placings with PET-MAD (156 atoms): 89 s on 16 vCPUs (AMD EPYC).", "r²SCAN+rVV10 relaxation of a slab, 5 runs (48 to 156 atoms): 45 to 671 s each on 16 vCPUs (AMD EPYC)."]}